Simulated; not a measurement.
{"formula": "Y2MgRu3", "space_group": "P6_3/mmc", "property": "relaxed structure and formation energy", "method": {"name": "r²SCAN", "program": "dft", "known_error": "On alloys and other crystals with few anions or none in our tests, it missed measured formation enthalpies by 0.05 eV per atom and volumes by 1.5% on average. Its competing phases and elements may have used any of our builds. Put on one zero, their energies agreed within 0.13 meV per atom in nine of ten, but about one magnetic run in fifty ended in another state."}, "notes": ["A learned potential took the relaxation's first steps, and DFT finished it. No distortion of lower symmetry was looked for, except any that an order of spins or orbitals brings, so the crystal may be unstable against one.", "The hull is built from a list of measured and predicted phases of these elements, in the same method. Most of those were relaxed by a learned potential and then loosely by DFT, which in a few left the potential's cell as it was.", "In our tests the cohesive energies of 22 transition metals missed by 0.4 eV per atom on average, and a compound carries its elements' errors in proportion.", "The states at the Fermi level are averaged over about 0.1 eV.", "The formation energy is relative to hcp Y (ferromagnetic in r²SCAN, unlike the real metal; the moments lower that metal by about 40 meV per Y atom), hcp Mg and hcp Ru.", "Our list of phases has no other structure of this formula, so none was compared.", "The calculation leaves out spin–orbit coupling, which is strong on Ru, and can change or remove the moments, and with them the order and any gap.", "r²SCAN can give a metal moments that are too large, or that the real one lacks, and can choose the wrong order."], "caution": "Some of these results are doubtful; see the notes after them.", "values": {"formation_energy_eV_per_atom": -0.226, "energy_above_hull_meV_per_atom": 54, "cohesive_energy_eV_per_atom": 5.03, "band_gap_eV": 0.0, "states_at_fermi_level_per_eV_per_atom": 0.79, "unenhanced_sommerfeld_coefficient_mJ_per_K2_per_mol_of_atoms": 1.85, "density_g_per_cm3": 7.49, "volume_Å3_per_atom": 18.67, "magnetic_order": "ferromagnetic", "kind_of_order_is_decided_in_this_method": false, "net_moment_μB_per_formula_unit": 2.0, "dimensions_of_bonding": 3, "is_polar": false, "nearest_neighbours_Å": {"Ru–Ru": 2.63, "Mg–Ru": 2.73, "Y–Ru": 3.13}, "neighbours": {"Y": "9 Ru (6 at 3.13 and 3 at 3.22 Å), 4 Y (1 at 3.17 and 3 at 3.37 Å) and 3 Mg at 3.19 Å", "Mg": "6 Ru at 2.73 Å and 6 Y at 3.19 Å [icosahedron]", "Ru": "4 Ru (2 at 2.63 and 2 at 2.78 Å), 2 Mg at 2.73 Å and 6 Y (4 at 3.13 and 2 at 3.22 Å) [icosahedron]"}, "lowest_mixture_of_other_formulas": [{"formula": "YRu2", "space_group": "P6_3/mmc", "share_of_atoms": 0.615, "formation_energy_eV_per_atom": -0.314, "structure_is_from": "the Materials Project"}, {"formula": "Y2Mg2Ru", "space_group": "I4/mmm", "share_of_atoms": 0.321, "formation_energy_eV_per_atom": -0.246, "structure_is_by_analogy": true}, {"formula": "Mg3Ru2", "space_group": "P4_132", "share_of_atoms": 0.064, "formation_energy_eV_per_atom": -0.138, "structure_is_from": "the Materials Project"}], "energy_above_that_mixture_meV_per_atom": 54}, "structure": {"cell": {"a": 5.409, "c": 8.843}, "sites": [["Y", "4f", "1/3", "2/3", 0.071], ["Mg", "2a", 0, 0, 0], ["Ru", "6h", 0.8286, 0.6572, 0.25]], "relaxed_in": "r²SCAN", "before_relaxation": {"source": "a calculated one from the Open Quantum Materials Database", "space_group": "P6_3/mmc", "cell": {"a": 5.409, "c": 8.861}, "sites": [["Y", "4f", "1/3", "2/3", 0.071], ["Mg", "2a", 0, 0, 0], ["Ru", "6h", 0.8286, 0.6572, 0.25]]}}, "notes_on_the_results": {"notes": ["The magnetic order is undecided, since the lowest states are too close to rank with confidence."]}, "run_times": {"relaxation_and_ground_state": ["The learned potential PET-MAD, first guess at the structure, which DFT may not use (12 atoms): 12 s on 4 vCPUs (AMD EPYC).", "r²SCAN single point, 5 runs (12 atoms): from 10 s (75 k-points, spin-polarised) to 26 s (196 k-points, spin-polarised, light settings) on 4 vCPUs (AMD EPYC), summing to 79 s.", "r²SCAN single point, 14 runs (spin-polarised): from 10 s (12 atoms, 196 k-points, light settings) to 45 s (24 atoms, 96 k-points, light settings) on 16 vCPUs (AMD EPYC), summing to 4.9 min.", "r²SCAN relaxation, 4 runs (12 atoms, spin-polarised): from 15 s (245 k-points, 5 steps) to 23 s (486 k-points, 4 steps) on 16 vCPUs (AMD EPYC), summing to 77 s.", "r²SCAN single point with band energies (12 atoms, 486 k-points, bands at 95 k-points, spin-polarised): 14 s on 16 vCPUs (AMD EPYC).", "Together these used 1.8 vCPU-hours."]}}